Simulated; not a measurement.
{"formula": "RhIr2Zn", "space_group": "C2/m", "property": "relaxed structure and formation energy", "method": {"name": "r²SCAN", "program": "dft", "known_error": "On alloys and other crystals with few anions or none in our tests, it missed measured formation enthalpies by 0.05 eV per atom and volumes by 1.5% on average. Its competing phases and elements may have used any of our builds. Put on one zero, their energies agreed within 0.13 meV per atom in nine of ten, but about one magnetic run in fifty ended in another state."}, "notes": ["A learned potential took the relaxation's first steps, and DFT finished it. No distortion of lower symmetry was looked for, except any that an order of spins or orbitals brings, so the crystal may be unstable against one.", "The values with spin–orbit coupling rest on a further run, with no atom moved. All the others leave it out.", "The hull is built from a list of measured and predicted phases of these elements, in the same method. Most of those were relaxed by a learned potential and then loosely by DFT, which in a few left the potential's cell as it was.", "In our tests the cohesive energies of 22 transition metals missed by 0.4 eV per atom on average, and a compound carries its elements' errors in proportion.", "The states at the Fermi level are averaged over about 0.1 eV.", "The formation energy is relative to fcc Rh, fcc Ir and hcp Zn.", "Our list of phases has no other structure of this formula, so none was compared."], "structure": {"cell": {"a": 8.914, "b": 2.723, "c": 4.653, "beta": 100.19}, "sites": [["Rh", "2a", 0, 0, 0], ["Ir", "4i", 0.2519, 0, 0.7516], ["Zn", "2d", 0, 0.5, 0.5]], "relaxed_in": "r²SCAN", "before_relaxation": {"source": "a calculated one from the Alexandria database", "space_group": "C2/m", "cell": {"a": 9.024, "b": 2.749, "c": 4.682, "beta": 100.01}, "sites": [["Rh", "2a", 0, 0, 0], ["Ir", "4i", 0.2526, 0, 0.7505], ["Zn", "2d", 0, 0.5, 0.5]]}}, "values": {"formation_energy_eV_per_atom": -0.135, "energy_above_hull_meV_per_atom": 83, "cohesive_energy_eV_per_atom": 5.43, "band_gap_eV": 0.0, "states_at_fermi_level_per_eV_per_atom": 0.91, "unenhanced_sommerfeld_coefficient_mJ_per_K2_per_mol_of_atoms": 2.14, "density_g_per_cm3": 16.51, "volume_Å3_per_atom": 13.9, "magnetic_order": "none", "formation_energy_with_spin_orbit_eV_per_atom": -0.142, "band_gap_with_spin_orbit_eV": 0.0, "states_at_fermi_level_with_spin_orbit_per_eV_per_atom": 0.92, "dimensions_of_bonding": 3, "is_polar": false, "nearest_neighbours_Å": {"Ir–Zn": 2.68, "Rh–Ir": 2.68}, "neighbours": {"Rh": "6 Ir (4 at 2.68 and 2 at 2.70 Å), 4 Zn at 2.70 Å and 2 Rh at 2.72 Å [cuboctahedron]", "Ir": "3 Rh (2 at 2.68 and 1 at 2.70 Å), 3 Zn (1 at 2.68 and 2 at 2.71 Å) and 6 Ir (2 at 2.69, 2 at 2.70 and 2 at 2.72 Å) [cuboctahedron]", "Zn": "6 Ir (2 at 2.68 and 4 at 2.71 Å), 4 Rh at 2.70 Å and 2 Zn at 2.72 Å [cuboctahedron]"}, "lowest_mixture_of_other_formulas": [{"formula": "RhZn", "space_group": "Pm-3m", "share_of_atoms": 0.5, "formation_energy_eV_per_atom": -0.436, "structure_is_from": "the Materials Project"}, {"formula": "Ir", "share_of_atoms": 0.5}], "energy_above_that_mixture_meV_per_atom": 83}, "notes_on_the_results": {"notes": ["No lower state came from starting with parallel or opposed spins."]}, "run_times": {"relaxation_and_ground_state": ["The learned potential PET-MAD, first guess at the structure, which DFT may not use (4 atoms): 13 s on 4 vCPUs (AMD EPYC).", "r²SCAN single point, 13 runs: from 6 s (4 atoms, 160 k-points, spin-polarised) to 30 s (8 atoms, 324 k-points, spin-polarised, light settings) on 4 vCPUs, summing to 3.5 min.", "r²SCAN single point, 2 runs (8 atoms, 320 k-points, spin-polarised, light settings): 8 to 11 s each on 16 vCPUs (AMD EPYC).", "r²SCAN relaxation, 2 runs (4 atoms, 6 steps): 9 s (756 k-points) and 22 s (3,960 k-points) on 16 vCPUs (AMD EPYC).", "r²SCAN single point with band energies (4 atoms, 900 k-points, bands at 914 k-points): 8 s on 16 vCPUs (AMD EPYC).", "r²SCAN single point with density of states (4 atoms, 3,072 k-points): 14 s on 16 vCPUs (AMD EPYC).", "r²SCAN+SOC single point with density of states (4 atoms, 3,072 k-points): 26 s on 16 vCPUs (AMD EPYC).", "Together these used 41 vCPU-minutes."]}}